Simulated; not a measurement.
{"formula": "RbGaS2", "space_group": "C2/c", "property": "lattice thermal conductivity", "of": {"temperature_K": 600}, "method": {"name": "the phonons' Boltzmann equation with three-phonon, four-phonon and isotope scattering, and wave-like tunnelling between branches, on forces from r²SCAN+rVV10", "program": "The DFT code, phono3py 4.13 and FourPhonon 1.3, with our own scripts for the force constants", "known_error": "In our tests near 300 K, some in PBEsol, crystals that were too anharmonic for this method or had imaginary modes came out at 0.3 to 4 times the measured value."}, "notes": ["An element's sites are numbered in the order in which the structure lists them.", "Wavevectors q are in the reciprocal axes of the conventional cell.", "The remaining notes are on the crystal's structure and ground state.", "The gap in r²SCAN+rVV10 is typically 20 to 30% too narrow, by our tests."], "caution": "Some of these results are doubtful; see the notes after them.", "values": {"conductivity_W_per_m_K": null}, "structure": {"cell": {"a": 10.458, "b": 10.457, "c": 15.39, "beta": 99.79}, "sites": [["Rb", "8f", 0.0366, 0.1872, 0.394], ["Rb", "8f", 0.2142, 0.4381, 0.106], ["Ga", "8f", 0.1029, 0.1891, 0.6673], ["Ga", "8f", 0.1441, 0.436, 0.833], ["S", "4e", 0, 0.4325, 0.25], ["S", "4e", 0, 0.9425, 0.25], ["S", "8f", 0.0433, 0.3126, 0.9248], ["S", "8f", 0.2072, 0.0628, 0.5785], ["S", "8f", 0.2449, 0.1876, 0.2496]], "relaxed_in": "r²SCAN+rVV10", "starting_structure": "a measured one from the Crystallography Open Database"}, "ground_state": {"method": "r²SCAN+rVV10", "program": "dft", "energy_above_hull_meV_per_atom": 0, "magnetic_order": "none"}, "notes_on_the_results": {"notes": ["The conductivity isn't settled, since at 600 K the calculated widths of its phonons are on average 8.3% of their frequencies, and we trust this perturbation theory only up to 8%. Without four-phonon scattering, whose calculated rates are unsure once they are so high, the mean width would be 5.3%. The fitted force constants give no imaginary phonon.", "The solution itself came to 0.65 W/(m K), as a mean over directions. That and the figures below may be far off, and count as no values. In our tests, crystals that were too anharmonic mostly came out at 0.4 to 0.9 times their measured conductivities, but CuI at 4 times. The force constants were fitted to the forces in 70 randomly displaced supercells, with Born charges found by perturbation theory with r²SCAN.", "By direction, the solution came to 0.78 W/(m K) along a, 0.73 along b and 0.44 along c, and its principal values are 0.43, 0.73 and 0.78. The lowest lies 1° from the normal to a and b.", "The heat capacity is 1.56 MJ/(m³ K). In displacements as large as classical thermal motion's, the cubic forces are 27% of the harmonic ones. The strongest bonds set that figure, which says little of a loosely held atom. Over all the modes, most of which carry little heat, the phonons' widths are on average 8.3% of their frequencies, and would be 5.3% without four-phonon scattering. Four-phonon collisions make 22% of the scattering of those that carry the heat.", "Half of the heat is carried by phonons below 30 cm⁻¹, and nine tenths below 148, in a spectrum that reaches 397 and whose widest gap runs from 217 to 297. Half is carried by free paths of over 13 nm, in modes that hold 0.43% of the heat capacity. Half is carried by phonons that are faster than 2.0 km/s, and half by those that live longer than 6.0 ps. These medians follow whichever modes still carry the heat, so more scattering can raise them.", "By frequency, in steps of 50 cm⁻¹ from zero, the shares of the heat are 77, 9, 4, 4, 0, 0 and 4%, with 2% above 350. By branch, counted from the lowest at each wavevector, the first 6 carry 25, 27, 18, 4, 3 and 0%, and the other 90 together 23%.", "These are the 8 modes with the largest shares of the heat on this mesh of 150 wavevectors, each with its number of equivalent wavevectors, its frequency, speed and lifetime, and their joint share: branch 3 at q = (1/5, 0, 0), ×2, 25 cm⁻¹, 3.7 km/s, 12 ps, 4.5%; branch 3 at q = (0, 1/5, 0), ×2, 25 cm⁻¹, 3.7 km/s, 9.7 ps, 3.7%; branch 3 at q = (0, 0, 1/3), ×2, 30 cm⁻¹, 3.8 km/s, 7.2 ps, 3.6%; branch 2 at q = (0, 1/5, 1/3), ×4, 24 cm⁻¹, 2.5 km/s, 9.2 ps, 3.1%; branch 2 at q = (1/5, 0, 0), ×2, 19 cm⁻¹, 2.8 km/s, 13 ps, 2.9%; branch 1 at q = (0, 1/5, 1/3), ×4, 20 cm⁻¹, 2.1 km/s, 12 ps, 2.8%; branch 2 at q = (0, 0, 1/3), ×2, 15 cm⁻¹, 1.6 km/s, 29 ps, 2.6%; branch 2 at q = (1/5, 0, −1/3), ×2, 24 cm⁻¹, 2.7 km/s, 12 ps, 2.6%. The modes nearest Γ also stand for the longer waves that the mesh misses, so their shares, and those of the lowest frequencies, depend on the mesh. The four-phonon rates are sampled at random, so the lifetime and share of a mode that is scattered mostly that way can be far off.", "It would be 23% higher without four-phonon scattering, the same with one isotope of each element, and the same by relaxation times. Tunnelling between modes gives 36% of it, or 0.23 W/(m K), which is left out of the shares of the heat above. Our own correction for the longest sound waves, which phono3py's mesh samples poorly, gives 13% of the conductivity. In grains of 100 nm, whose walls scatter every phonon, it is 0.58 W/(m K), or 89% as much. That includes 0.24 W/(m K) of tunnelling, which was calculated again with the walls' scattering added to the modes' widths. Of the heat in those grains, tunnelling aside, half is carried below 32 cm⁻¹ and nine tenths below 176, and the lowest three branches carry 65%. With tunnelling, the conductivity within such a grain is 0.70 W/(m K) along a, 0.67 along b and 0.38 along c. Tunnelling isn't calculated again for the mean values without four-phonon scattering and with one isotope of each element, but is held at 0.23 W/(m K).", "By the fitted force constants, the lowest optical mode at Γ is 37 cm⁻¹, moving the atoms mostly along b, with 37% of its kinetic energy on Rb (19% on Rb1 and 18% on Rb2), 33% on Ga (17% on Ga2 and 17% on Ga1) and 30% on S; and the lowest mode of the waves that double the cell, at q = (0, 0, 1/2), is 18 cm⁻¹, with 38% of its kinetic energy on Rb (20% on Rb2 and 19% on Rb1), 32% on Ga (16% on Ga2 and 16% on Ga1) and 29% on S. Under 40 cm⁻¹ the fit can be off by tens of cm⁻¹, and can hide a weak instability. A mode can be low because its atoms are heavy, so these shares needn't show which atom is held most loosely.", "At 600 K its phonons are strongly damped. Heat then also shifts their frequencies, which is left out, and can change the value by a third or more.", "A separate calculation of its harmonic spectrum, by frozen waves, found no imaginary mode at its own wavevectors.", "The remaining notes are on the crystal's structure and ground state.", "Learned potentials relaxed some other structures of this formula and put them higher, and DFT didn't calculate them, so one may still be lower."]}, "run_times": {"this_property": ["Drawing of randomly displaced supercells: 4 s on 4 vCPUs (AMD EPYC).", "r²SCAN+rVV10 single point, 74 runs: from 8 s (96 atoms, 2 k-points) to 2.0 min (160 atoms, 2×2×2 k-mesh) on 16 vCPUs, summing to 40 min.", "r²SCAN DFPT permittivity and Born charges with their ground state (32 atoms, 16 k-points, further k-points of its own for the field's response): 64 s on 16 vCPUs (Intel Xeon).", "phono3py and FourPhonon, phonon Boltzmann transport with three-phonon scattering and randomly sampled four-phonon processes, after a fit of force constants to given forces (32 atoms, 150 three-phonon q-points): 11 min on 16 vCPUs (AMD EPYC).", "Together these used 14 vCPU-hours."]}}